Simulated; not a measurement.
{"formula": "Cu2CdGeSe3S", "space_group": "Cm", "property": "point defect", "of": {"defect": "Al on Ge's site"}, "method": {"name": "r²SCAN supercell at one k-point, searched from several starting structures in PBEsol, corrected for its size, and set against HSE06's band edges", "program": "VASP 6.6.1, with our DFT code for the band edges and the permittivity, and pydefect 0.10.1 for the correction", "known_error": "Twenty-four acceptors' levels were 0.26 eV from measured ones on average, and mostly too deep; formation energies were 0.5 eV off for Schottky and Frenkel pairs, nearly all in halides, and a like calculation of neutral oxygen vacancies was 0.8 eV off."}, "notes": ["Only the nearest neighbours are listed, so longer bonds may be left out.", "The remaining notes are on the crystal's structure and ground state.", "r²SCAN puts Cu's and Ag's filled d levels too high, so such a compound's gap is typically 0.6 to 1.1 eV too narrow, and can close."], "caution": "Some of these results are doubtful; see the notes after them.", "structure": {"cell": {"a": 8.054, "b": 8.074, "c": 6.76, "beta": 126.05}, "sites": [["Cu", "4b", 0, 0.2356, 0], ["Cd", "2a", 0.4869, 0, 0.4781], ["Ge", "2a", 0.9993, 0, 0.4831], ["Se", "2a", 0.6307, 0, 0.2102], ["Se", "4b", 0.1311, 0.2315, 0.757], ["S", "2a", 0.0929, 0, 0.2239]], "relaxed_in": "r²SCAN", "starting_structure": "a calculated one from the Open Quantum Materials Database"}, "values": {"host_band_gap_eV": 1.02, "stable_charges": [0, -1], "transition_levels": [{"charges": "0/-1", "above_valence_band_eV": 0.04, "below_conduction_band_eV": 0.98, "kind": "shallow acceptor"}], "formation_energy_with_fermi_level_at_valence_band_top_eV": {"0": 1.15, "-1": 1.2}, "formation_energy_with_fermi_level_in_mid_gap_eV": 0.69, "growth_for_these_energies": {"favours_the_defect": "most", "chemical_potentials_from_elements_at_0_K_eV": {"Al": -2.26, "Ge": 0.0}, "in_equilibrium_with": ["the phases into which the crystal would decompose, in its place", "elemental Ge", "solid GeSe₂ from the Materials Project", "solid Cu₅Ge₂S₇ (structure by analogy)", "solid Cu₅Ge₂Se₇ (structure by analogy)", "solid CuAlS₂ from the Materials Project"]}}, "ground_state": {"method": "r²SCAN", "program": "our DFT code", "energy_above_hull_meV_per_atom": 9, "magnetic_order": "none"}, "notes_on_the_results": {"notes": ["Charges from +1 to −1 were calculated, in a supercell of 48 atoms whose images lie 10.5 Å apart. There, at one mean-value k-point, away from Γ, VASP relaxed ten defect structures with PBEsol, and then, with r²SCAN, the best at each charge that the defect held. A relaxation stops, often at its first step in the second functional, once it is predicted to gain under 4 meV more in the first or 8 meV in the second, and that gain is counted. One that runs out of steps may have up to 50 meV left. The size correction (after Kumagai and Oba) uses a static permittivity of 11.6 to 12.0 by axis, from our DFT code's perturbation theory with r²SCAN. That functional gives this crystal a direct gap of only 0.30 eV, so the permittivity is a rough one, from a coarse k-mesh that avoids the points of high symmetry.", "Aligned by the mean electrostatic potential, HSE06's valence-band top lies 0.56 eV below r²SCAN's, and its conduction-band bottom 0.15 eV above r²SCAN's, whose gap is 0.31 eV with the supercell's settings. Unless it is said below, a deep level stays put while those edges move, so its depth changes by that edge's shift.", "The level (0/−1) is shallow: no deeper state of its hole was found by a search that began in PBEsol, and a hydrogen-like model with a calculated band mass of 0.44 free-electron masses binds it by roughly 0.043 eV.", "At a charge of −1, it has 1 S at 2.25 Å and 3 Se at 2.38 Å, where Ge had 1 S at 2.28 Å and 3 Se at 2.40 Å.", "These energies put the crystal 9 meV per atom above its competing phases of other formulas, which is within the functional's error, so it is taken as level with them, which narrows the chemical potentials' range or fixes them.", "These numbers aren't settled, and are only for information. With the Fermi level at the valence-band top, the formation energy came out at 6.48 eV at a charge of +1."]}, "run_times": {"this_property": ["Our DFT code, r²SCAN single point (8 atoms, 60 k-points): 16 s on 4 vCPUs (Intel Xeon Platinum 8175M).", "Our DFT code, HSE06 single point with band energies (8 atoms, 80 k-points, bands at 1 k-point): 80 s on 16 vCPUs (AMD EPYC).", "Our DFT code, r²SCAN single point with band energies (8 atoms, 5×5×5 k-mesh, bands at 4 k-points): 15 s on 4 vCPUs (AMD EPYC).", "Our DFT code, r²SCAN DFPT permittivity and Born charges with their ground state (8 atoms, 48 k-points): 2.5 min on 16 vCPUs (AMD EPYC).", "Our DFT code, r²SCAN DFPT Γ-point phonons with their ground state (8 atoms, 48 k-points): 15 min on 16 vCPUs (AMD EPYC).", "pydefect, finite-size charge corrections, 9 runs: 2 s each on 4 vCPUs, summing to 18 s.", "Its runs, timed or not, include those on the perfect crystal, and any on an element, but not those behind its hull of competing phases."]}}